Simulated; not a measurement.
{"formula": "BiCuOSe", "space_group": "P4/nmm", "property": "the elastic constants, and the bulk, shear and Young's moduli", "method": {"name": "small strains, starting from the crystal as relaxed in PBEsol", "program": "our DFT code", "run_in": "PBEsol", "as_run": ["Our DFT code strained the relaxed crystal, in PBEsol."], "in_general": "The cell is strained slightly along each independent direction, its atoms are relaxed, and the elastic constants are read from the stresses, in the ground state's own method and magnetic order. The moduli are Hill's means for a dense polycrystal at 0 K. They say how a perfect crystal gives at first, and nothing of when it yields or breaks. Our DFT code, VASP or ABINIT gives the forces and stresses, and our own scripts fit the constants to them. Outside our DFT code they also relax the atoms, and they correct VASP's stress for its cutoff."}, "notes": ["Our DFT code strained the relaxed crystal, in PBEsol."], "values": {"bulk_modulus_in_GPa": 88, "shear_modulus_in_GPa": 36, "Young's_modulus_in_GPa": 95}, "structure": {"origin_choice": 2, "cell": {"a": 3.895, "c": 8.897}, "sites": [["Bi", "2c", 0.25, 0.25, 0.3581], ["Cu", "2a", 0.75, 0.25, 0], ["O", "2b", 0.75, 0.25, 0.5], ["Se", "2c", 0.25, 0.25, 0.8272]], "relaxed_in": "PBEsol", "starting_structure": "a calculated one from the Materials Project"}, "notes_on_the_results": {"notes": ["Elastic constants in GPa (atoms relaxed under strains of about 1%, x along a and y in the plane of a and b): C₁₁ = 156, C₁₂ = 69.4, C₁₃ = 65.3, C₃₃ = 102, C₄₄ = 33.9, C₆₆ = 45.5.", "A polycrystal, by Hill's mean: bulk modulus 88.1 GPa, shear modulus 36.1 GPa, Young's modulus 95.2 GPa, Poisson's ratio 0.32."]}, "run_times": {"this_calculation": ["Our DFT code, PBEsol relaxation in a fixed cell for the elastic constants, 4 runs (8 atoms, 2,312 k-points): from 30 s (4 steps) to 2.3 min (5 steps) on 16 vCPUs, summing to 5.2 min."]}}